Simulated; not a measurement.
{"formula": "CaLaMgTaO6", "space_group": "Pc", "property": "Raman spectrum", "method": {"name": "harmonic modes at Γ, from force constants, Born charges and Raman tensors by perturbation theory in r²SCAN, with Placzek's formula for a powder's areas at 532 nm and 300 K, off resonance", "program": "The DFT code, with our own scripts for the modes, their symmetries and their areas", "known_error": "In our tests on 40 insulators, half of 110 measured Raman lines were met within 1.4%, and nine in ten within 7%; the line of largest area was the one that is measured strongest in 8 of 10 crystals (whose spectra we took from memory), and no efficiency was set against a measured one."}, "notes": ["Strongest means of largest area. Widths aren't calculated, and a narrow line may stand taller.", "Only a few kinds of bond are examined in naming a mode's motion, so it may also stretch others.", "Polar modes are given at their transverse frequencies, with only the Raman area that is scattered within about 15 cm⁻¹ of those. Their longitudinal and oblique waves scatter at other frequencies, and are left out of the lines, the total and the shares.", "Stability away from Γ wasn't calculated.", "The values leave out spin–orbit coupling.", "The remaining notes are on the crystal's structure and ground state.", "In a wide-gap oxide of Ti, V, Nb, Ta, Mo or W, the gap in r²SCAN is typically 0 to 15% below the measured edge of absorption, by our tests."], "structure": {"cell": {"a": 5.54, "b": 5.644, "c": 9.63, "beta": 125.04}, "sites": [["Ca", "2a", 0, 0.2026, 0], ["La", "2a", 0.4777, 0.2885, 0.4974], ["Mg", "2a", 0.2373, 0.2501, 0.7493], ["Ta", "2a", 0.7358, 0.2481, 0.2473], ["O", "2a", 0.0648, 0.0441, 0.2923], ["O", "2a", 0.4036, 0.4478, 0.2035], ["O", "2a", 0.4879, 0.0357, 0.7024], ["O", "2a", 0.5854, 0.2736, 0.0053], ["O", "2a", 0.8976, 0.2211, 0.4927], ["O", "2a", 0.9841, 0.465, 0.7983]], "relaxed_in": "r²SCAN", "starting_structure": "a calculated one from the Materials Project"}, "values": {"lines_allowed_by_symmetry": 57, "strongest_line_cm-1": 777, "strongest_line_percent_of_area": 19, "strongest_line_efficiency_1e-9_per_cm_per_sr": 93, "total_efficiency_1e-9_per_cm_per_sr": 480, "lines": [{"frequency_cm-1": 82, "symmetry": "A″", "area_percent_of_strongest": "<1", "kinetic_energy_and_motion": "La 45%, Ta 45%"}, {"frequency_cm-1": 84, "symmetry": "A′", "area_percent_of_strongest": 6, "kinetic_energy_and_motion": "La 64%, Ta 32%"}, {"frequency_cm-1": 109, "symmetry": "A″", "area_percent_of_strongest": 1, "kinetic_energy_and_motion": "La 73%, Ca 17%"}, {"frequency_cm-1": 125, "symmetry": "A′", "area_percent_of_strongest": 2, "kinetic_energy_and_motion": "O 40%, Ta 28%, La 15%"}, {"frequency_cm-1": 131, "symmetry": "A′", "area_percent_of_strongest": 9, "kinetic_energy_and_motion": "O 47%, La 28%, Ca 17%"}, {"frequency_cm-1": 140, "symmetry": "A″", "area_percent_of_strongest": 2, "kinetic_energy_and_motion": "La 40%, Ta 38%"}, {"frequency_cm-1": 146, "symmetry": "A′", "area_percent_of_strongest": 28, "kinetic_energy_and_motion": "La 63%, Ta 19%"}, {"frequency_cm-1": 151, "symmetry": "A″", "area_percent_of_strongest": "<1", "kinetic_energy_and_motion": "Ta 73%"}, {"frequency_cm-1": 153, "symmetry": "A″", "area_percent_of_strongest": 22, "kinetic_energy_and_motion": "La 53%, O 18%, Ta 17%"}, {"frequency_cm-1": 158, "symmetry": "A′", "area_percent_of_strongest": 9, "kinetic_energy_and_motion": "La 34%, O 26%, Ca 26%"}, {"frequency_cm-1": 159, "symmetry": "A′", "area_percent_of_strongest": 7, "kinetic_energy_and_motion": "Ca 67%, O 19%"}, {"frequency_cm-1": 168, "symmetry": "A″", "area_percent_of_strongest": 6, "kinetic_energy_and_motion": "O 72%"}, {"frequency_cm-1": 174, "symmetry": "A′", "area_percent_of_strongest": 4, "kinetic_energy_and_motion": "Ca 53%, O 16%"}, {"frequency_cm-1": 183, "symmetry": "A″", "area_percent_of_strongest": 17, "kinetic_energy_and_motion": "Ca 46%, O 45%"}, {"frequency_cm-1": 188, "symmetry": "A″", "area_percent_of_strongest": 3, "kinetic_energy_and_motion": "Ca 62%, O 23%"}, {"frequency_cm-1": 193, "symmetry": "A″", "area_percent_of_strongest": 13, "kinetic_energy_and_motion": "O 84%"}, {"frequency_cm-1": 219, "symmetry": "A″", "area_percent_of_strongest": 4, "kinetic_energy_and_motion": "Ca 71%, O 23%"}, {"frequency_cm-1": 229, "symmetry": "A′", "area_percent_of_strongest": 19, "kinetic_energy_and_motion": "Ca 57%, O 33%"}, {"frequency_cm-1": 242, "symmetry": "A″", "area_percent_of_strongest": 7, "kinetic_energy_and_motion": "O 70%, Ta 18%"}, {"frequency_cm-1": 254, "symmetry": "A′", "area_percent_of_strongest": 9, "kinetic_energy_and_motion": "O 71%"}, {"frequency_cm-1": 262, "symmetry": "A′", "area_percent_of_strongest": 5, "kinetic_energy_and_motion": "O 69%, Ta 24%"}, {"frequency_cm-1": 264, "symmetry": "A″", "area_percent_of_strongest": 1, "kinetic_energy_and_motion": "O 59%, Mg 23%"}, {"frequency_cm-1": 266, "symmetry": "A″", "area_percent_of_strongest": 3, "kinetic_energy_and_motion": "O 88%"}, {"frequency_cm-1": 266, "symmetry": "A′", "area_percent_of_strongest": 9, "kinetic_energy_and_motion": "O 85%"}, {"frequency_cm-1": 276, "symmetry": "A′", "area_percent_of_strongest": 4, "kinetic_energy_and_motion": "O 51%, Ta 25%, Ca 17%"}, {"frequency_cm-1": 296, "symmetry": "A″", "area_percent_of_strongest": 3, "kinetic_energy_and_motion": "O 75%"}, {"frequency_cm-1": 300, "symmetry": "A′", "area_percent_of_strongest": 2, "kinetic_energy_and_motion": "O 91%"}, {"frequency_cm-1": 313, "symmetry": "A″", "area_percent_of_strongest": "<1", "kinetic_energy_and_motion": "O 45%, Mg 41%"}, {"frequency_cm-1": 313, "symmetry": "A′", "area_percent_of_strongest": "<1", "kinetic_energy_and_motion": "O 64%, Mg 25%"}, {"frequency_cm-1": 322, "symmetry": "A″", "area_percent_of_strongest": 1, "kinetic_energy_and_motion": "O 66%, Mg 29%"}, {"frequency_cm-1": 324, "symmetry": "A′", "area_percent_of_strongest": 2, "kinetic_energy_and_motion": "O 73%, Mg 17%"}, {"frequency_cm-1": 329, "symmetry": "A″", "area_percent_of_strongest": "<1", "kinetic_energy_and_motion": "O 54%, Mg 29%"}, {"frequency_cm-1": 353, "symmetry": "A′", "area_percent_of_strongest": 4, "kinetic_energy_and_motion": "Mg 67%, O 29%; stretches Mg–O"}, {"frequency_cm-1": 355, "symmetry": "A″", "area_percent_of_strongest": 2, "kinetic_energy_and_motion": "Mg 85%; stretches Mg–O"}, {"frequency_cm-1": 355, "symmetry": "A′", "area_percent_of_strongest": 4, "kinetic_energy_and_motion": "Mg 61%, O 32%; stretches Mg–O"}, {"frequency_cm-1": 362, "symmetry": "A′", "area_percent_of_strongest": 12, "kinetic_energy_and_motion": "O 93%"}, {"frequency_cm-1": 375, "symmetry": "A′", "area_percent_of_strongest": 5, "kinetic_energy_and_motion": "Mg 59%, O 37%; stretches Mg–O"}, {"frequency_cm-1": 393, "symmetry": "A″", "area_percent_of_strongest": 8, "kinetic_energy_and_motion": "O 95%"}, {"frequency_cm-1": 412, "symmetry": "A″", "area_percent_of_strongest": 1, "kinetic_energy_and_motion": "O 57%, Mg 30%"}, {"frequency_cm-1": 432, "symmetry": "A′", "area_percent_of_strongest": 17, "kinetic_energy_and_motion": "O 76%"}, {"frequency_cm-1": 440, "symmetry": "A″", "area_percent_of_strongest": 34, "kinetic_energy_and_motion": "O 99%"}, {"frequency_cm-1": 441, "symmetry": "A′", "area_percent_of_strongest": 33, "kinetic_energy_and_motion": "O 99%"}, {"frequency_cm-1": 447, "symmetry": "A′", "area_percent_of_strongest": 48, "kinetic_energy_and_motion": "O 99%"}, {"frequency_cm-1": 467, "symmetry": "A″", "area_percent_of_strongest": "<1", "kinetic_energy_and_motion": "O 83%"}, {"frequency_cm-1": 498, "symmetry": "A″", "area_percent_of_strongest": 2, "kinetic_energy_and_motion": "O 96%"}, {"frequency_cm-1": 552, "symmetry": "A′", "area_percent_of_strongest": 2, "kinetic_energy_and_motion": "O 96%; stretches Ta–O"}, {"frequency_cm-1": 560, "symmetry": "A′", "area_percent_of_strongest": 11, "kinetic_energy_and_motion": "O 100%; stretches Ta–O"}, {"frequency_cm-1": 560, "symmetry": "A″", "area_percent_of_strongest": 4, "kinetic_energy_and_motion": "O 97%; stretches Ta–O"}, {"frequency_cm-1": 568, "symmetry": "A′", "area_percent_of_strongest": 6, "kinetic_energy_and_motion": "O 99%; stretches Ta–O"}, {"frequency_cm-1": 569, "symmetry": "A″", "area_percent_of_strongest": 9, "kinetic_energy_and_motion": "O 99%; stretches Ta–O"}, {"frequency_cm-1": 574, "symmetry": "A′", "area_percent_of_strongest": 4, "kinetic_energy_and_motion": "O 98%; stretches Ta–O"}, {"frequency_cm-1": 575, "symmetry": "A″", "area_percent_of_strongest": 5, "kinetic_energy_and_motion": "O 96%; stretches Ta–O"}, {"frequency_cm-1": 587, "symmetry": "A′", "area_percent_of_strongest": "<1", "kinetic_energy_and_motion": "O 98%; stretches Ta–O"}, {"frequency_cm-1": 597, "symmetry": "A″", "area_percent_of_strongest": 1, "kinetic_energy_and_motion": "O 91%; stretches Ta–O"}, {"frequency_cm-1": 683, "symmetry": "A″", "area_percent_of_strongest": "<1", "kinetic_energy_and_motion": "O 98%; stretches Ta–O and Mg–O"}, {"frequency_cm-1": 767, "symmetry": "A″", "area_percent_of_strongest": "<1", "kinetic_energy_and_motion": "O 100%; stretches Ta–O"}, {"frequency_cm-1": 777, "symmetry": "A′", "area_percent_of_strongest": 100, "kinetic_energy_and_motion": "O 100%; stretches Ta–O"}], "optical_modes_by_where_symmetry_allows_them": {"Raman and infrared": "28A′ + 29A″"}, "mean_electronic_permittivity": 4.16}, "ground_state": {"method": "r²SCAN", "program": "dft", "energy_above_hull_meV_per_atom": 0, "magnetic_order": "none"}, "notes_on_the_results": {"notes": ["In the vibration at 777 cm⁻¹, with the largest move of an atom taken as 0.1 Å, the first-order changes of length include +0.09 to +0.10 Å for Ta–O (1.98 to 1.99 Å long), −0.09 to −0.08 Å for Mg–O (2.07 to 2.10 Å long, and changing most at 2.07), −0.03 to +0.01 Å for Ca–O (2.36 to 2.80 Å long, and changing most at 2.40) and −0.03 to +0.01 Å for La–O (2.38 to 2.81 Å long, and changing most at 2.41).", "For the three strongest lines, the sites with at least 15% of the kinetic energy are: O1 (19%), O4 (17%), O3 (17%), O2 (16%) and O5 (16%) in the A′ line at 777 cm⁻¹; O4 (27%), O1 (22%) and O5 (19%) in the A′ line at 447 cm⁻¹; O4 (27%), O5 (25%) and O2 (19%) in the A″ line at 440 cm⁻¹. An element's sites are numbered in the structure's order."]}, "run_times": {"this_property": ["r²SCAN DFPT Γ-point phonons, permittivity and Born charges with their ground state (20 atoms, 36 k-points, further k-points of its own for the field's response): 63 s on 16 vCPUs (AMD EPYC).", "r²SCAN DFPT Raman tensors and χ⁽²⁾ with their ground state (20 atoms, 18 k-points, 32-point k-mesh for the density and further k-points of its own for the field's response): 87 s on 16 vCPUs (AMD EPYC).", "Together these used 40 vCPU-minutes."]}}